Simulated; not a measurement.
{"film": "amorphous GeSe₂", "guest": "Mg", "method": "Plane-wave PAW DFT in our DFT code, at Γ, in fixed periodic cells with one added atom of the guest. Many starts were proposed by a learned potential, and r²SCAN found every structure here, with a cutoff of 330 eV, coarse grids and a held total spin. Energies are single points at those structures, with a free spin and the program's search for lower electronic states, in r²SCAN, r²SCAN+rVV10 and PBEsol at 570 eV, and in HSE06 and DD-PBE0 at 510 eV. (The cutoffs are smooth, and the program's warnings quote their upper ends, 10% higher.) Another method may prefer another site, spin or path than r²SCAN's. DD-PBE0 is PBE0 with 1/ε∞ of exact exchange, here 0.18. A full shell with a wide gap was tested for a magnetic state only in r²SCAN. There is no spin–orbit coupling, and no thermal or zero-point term. A cell's highest filled and lowest empty Kohn–Sham levels are given where they lie at the guest, shifted for its images, which can put them outside the gap.", "cells": "The film is modelled by 6 periodic cells, with no surface, which were chosen from 10 for a low energy and a wide gap. First a learned NEP potential quenched them from the melt at a median rate of about 0.5 K/ps under 0.3 GPa, and the learned PET-MAD-S 1.6 annealed those. r²SCAN, in an earlier build of our DFT code, then aged each by keeping whichever of over 100 local disturbances lowered it, and r²SCAN+rVV10 relaxed it to zero stress. This record uses 3 of them. ", "check_against_measurements": "We found no measured energy of solution or charge level to check these against. In As₂Se₃, cells with Cu, Ag or Au are stablest at −1 at mid-gap, while tracers of all three drift as about +1 in the real glass. In HSE06, +1 lies under 0.1 eV higher (4% of the gap or less). The guest's Bader charge is nearly the same at both, so the glass holds the two further electrons. Ten ions' bonds in silica, two silicate glasses and As₂Se₃ were a mean of 3.7% from those in X-ray absorption, and mostly too long, which missed our mark of 3%. The measured ions have compensating charges nearby, which these lack, and six are in a glass of another composition.", "known_errors": "Cells scatter by a median 0.14 eV, and in 10 trials another seed's first search moved the stablest energy by a mean of 0.15 eV (each about 6% of a typical one), and at worst by 0.65 eV. In cells four times as large, 9 energies at charge +1 moved by a mean of 0.02 eV (about 1%), 16 at +2 by 0.10 eV (2%), and 10 at higher charges by 0.25 eV (5%), and at worst by 0.53 eV. About a tenth of charged sites have a potential that is centred away from the guest, and can be further off. VASP's r²SCAN, at the same structures, differed from 21 energies of solution by a mean of 0.04 eV (1.5%). A search twice as hard found a site over 0.1 eV lower for 16 of 81 charges, and ended that much higher for 3. Real films have rarer and deeper sites, and other defects, than a few small cells do, and their density may differ.", "film_alone": {"atoms_in_a_cell": {"Ge": 34, "Se": 68}, "density_g_per_cm3": 4.15, "r²SCAN_permittivity_at_Γ_as_a_median_of_three_cells": {"static": 7.86, "optical": 5.7}, "flaws_summed_over_these_cells": {"Ge with 2 bonds": 5, "Ge with 3 bonds": 3, "Se with 3 bonds": 4, "Se with 1 bonds": 1}}, "definitions": "An energy of solution is that of moving one atom from its own crystal (hcp Mg, relaxed in each semilocal method on a dense mesh), or from the vacuum, to the lowest site found in a cell. Any electrons go to or from the middle of that method's gap. A real contact sets another Fermi level, and each eV higher adds the charge × 1 eV, so a negative energy needn't mean that the metal dissolves. A charge is the whole cell's, and needn't be the guest's oxidation state. Its images are corrected by Kumagai and Oba's scheme. Charges from 0 to +2 were tried. A learned potential relaxed over 100 starts in a cell, in its voids and its bonds, and at each charge r²SCAN relaxed the lowest few and some others. The guest replaces no atom, so a slow reaction with the film could end lower. A charge has values only if r²SCAN leaves no loose electron, hole or spin in the film in at least half of the cells, though the film's own bonds may take up or give a pair of electrons. A level under 0 or over the gap lies in a band. Two of the film's atoms count as bonded up to 0.33 Å over their covalent radii's sum, unless both are Si, Ge, B or P and they share two or more N, O or C neighbours. A bond is listed as broken or made only if their distance also changes by over 0.5 Å, and a metal's contacts with metals, Si or Ge aren't listed.", "stablest_charge_at_mid-gap": {"r²SCAN": "0", "r²SCAN+rVV10": "0", "PBEsol": "0", "HSE06": "0", "DD-PBE0": "0"}, "its_mean_energy_of_solution_eV": {"from_its_crystal": {"r²SCAN": -2.55, "r²SCAN+rVV10": -2.64, "PBEsol": -2.45}, "from_the_free_atom": {"r²SCAN": -4.26, "r²SCAN+rVV10": -4.46, "PBEsol": -4.16, "HSE06": -3.97, "DD-PBE0": -3.92}}, "methods_agree_on": {"the_stablest_charge": true, "the_sign_from_its_crystal": true, "the_sign_from_the_free_atom": true}, "by_charge": {"0": {"mean_from_its_crystal_eV": {"r²SCAN": -2.55, "r²SCAN+rVV10": -2.64, "PBEsol": -2.45}, "mean_from_the_free_atom_eV": {"r²SCAN": -4.26, "r²SCAN+rVV10": -4.46, "PBEsol": -4.16, "HSE06": -3.97, "DD-PBE0": -3.92}, "r²SCAN_lowest_sites": {"cell 1": {"from_its_crystal_eV": -2.81, "film's_bonds_changed": {"broken": {"Ge–Se": 3, "Se–Se": 1}, "made": {"Ge–Se": 1, "Se–Se": 1}}, "neighbours_Å": "Se 2.58, Se 2.63, Se 2.72, Se 2.80, Se 2.81", "guest's_Bader_charge_e": 1.66, "cell's_moment_μB": 0, "atoms_within_3.6_Å_of_the_guest_xyz": "Se 0.91 2.28 0.77; Se -0.09 -2.56 -0.59; Se 1.70 0.21 -2.11; Se 1.38 -0.97 2.23; Se -2.68 0.28 0.81; Ge 1.89 -2.76 0.75"}, "cell 2": {"from_its_crystal_eV": -2.11, "film's_bonds_changed": {"broken": {"Ge–Se": 1}}, "neighbours_Å": "Se 2.52, Se 2.65, Se 2.65, Se 2.68, Se 3.08", "guest's_Bader_charge_e": 1.65, "cell's_moment_μB": 0, "atoms_within_3.6_Å_of_the_guest_xyz": "Se -2.30 -0.80 -0.65; Se 0.40 2.06 1.62; Se 2.44 -0.72 0.73; Se 0.65 1.49 -2.13; Se -0.28 -1.41 2.72; Ge 1.63 0.18 2.98"}, "cell 3": {"from_its_crystal_eV": -2.74, "film's_bonds_changed": {"broken": {"Se–Se": 1}}, "neighbours_Å": "Se 2.56, Se 2.56, Se 2.56, Se 2.89, Se 3.14", "guest's_Bader_charge_e": 1.65, "cell's_moment_μB": 0, "highest_filled_level": {"share_on_the_guest": 0.01}, "atoms_within_3.6_Å_of_the_guest_xyz": "Se -0.85 -0.12 2.41; Se 2.10 1.34 -0.60; Se -2.00 -0.83 -1.37; Se 1.48 -2.38 -0.68; Se -1.39 2.81 -0.19; Ge -0.70 -2.68 -1.67; Ge -1.50 2.04 2.10; Ge 3.31 0.54 1.15"}}}, "+2": {"mean_from_its_crystal_eV": {"r²SCAN": -1.15, "r²SCAN+rVV10": -1.25, "PBEsol": -1.22}, "mean_from_the_free_atom_eV": {"r²SCAN": -2.86, "r²SCAN+rVV10": -3.06, "PBEsol": -2.93, "HSE06": -2.63, "DD-PBE0": -2.58}, "r²SCAN_lowest_sites": {"cell 1": {"from_its_crystal_eV": -1.06, "charge_correction_in_that_eV": 0.68, "film's_bonds_changed": "none", "neighbours_Å": "Se 2.55, Se 2.66, Se 2.76, Se 2.78, Se 2.78", "guest's_Bader_charge_e": 1.66, "cell's_moment_μB": 0, "atoms_within_3.6_Å_of_the_guest_xyz": "Se 0.98 2.22 0.78; Se -0.03 -2.56 -0.75; Se 1.74 0.06 -2.14; Se -2.65 0.19 0.80; Se 1.40 -1.03 2.17; Ge 1.94 -2.85 0.74"}, "cell 2": {"from_its_crystal_eV": -0.96, "charge_correction_in_that_eV": 0.65, "film's_bonds_changed": "none", "neighbours_Å": "Se 2.55, Se 2.55, Se 2.62, Se 2.65", "guest's_Bader_charge_e": 1.65, "cell's_moment_μB": 0, "atoms_within_3.6_Å_of_the_guest_xyz": "Se -0.32 0.14 -2.53; Se -1.12 -0.95 2.09; Se 2.40 0.07 1.05; Se -0.71 2.51 0.46; Ge 0.97 -0.26 3.02; Ge -2.05 1.51 2.43"}, "cell 3": {"from_its_crystal_eV": -1.42, "charge_correction_in_that_eV": 0.68, "film's_bonds_changed": "none", "neighbours_Å": "Se 2.53, Se 2.59, Se 2.61, Se 2.64, Ge 2.98", "guest's_Bader_charge_e": 1.65, "cell's_moment_μB": 0, "atoms_within_3.6_Å_of_the_guest_xyz": "Se 1.10 1.89 -1.28; Se 0.66 -2.10 -1.36; Se -2.49 -0.04 0.80; Se 1.33 0.30 2.25; Ge 2.58 1.44 0.40; Se -2.94 -0.39 -1.53; Ge -1.59 -2.28 -2.14"}}}}, "charges_with_no_value": {"+1": "In r²SCAN much of the spin lies in the film, away from the guest, in most or all of the cells."}, "doubts": ["Some of these results are doubtful; see the notes after them."], "notes_on_the_results": {"doubts": ["No lower charge than the stablest was tried.", "At charge 0 in cell 1, the guest binds to or undoes a flaw of the cell's own (Ge with 2 bonds, Se with 3 bonds), which may hold some of the charge, and may be rarer in a real film.", "At charge 0 in cell 3, the guest binds to or undoes a flaw of the cell's own (Se with 1 bonds), which may hold some of the charge, and may be rarer in a real film.", "At charge +2 in cell 1, the guest binds to or undoes a flaw of the cell's own (Ge with 2 bonds, Se with 3 bonds), which may hold some of the charge, and may be rarer in a real film.", "At charge +2 in cell 1, the film ends 0.15 eV lower in r²SCAN once the guest is taken out again, and that gain isn't counted.", "At charge +2 in cell 3, the guest binds to or undoes a flaw of the cell's own (Se with 1 bonds), which may hold some of the charge, and may be rarer in a real film."]}, "run_times": ["the guest's starting places, by geometry alone, 3 runs: 7 to 10 s each on 4 vCPUs (AMD EPYC 9755).", "relaxations with a learned potential, and not DFT, 18 runs (103 atoms): 4 to 18 s each on one shared H100.", "relaxations at each charge, in r²SCAN at the searches' cutoff, in our DFT code, 3 runs (103 atoms): 66 to 93 s each on one H100.", "single points in r²SCAN, then r²SCAN+rVV10, then PBEsol, with the search for lower states, in our DFT code, 9 runs (102 to 103 atoms): 239 to 531 s each on 8 vCPUs (AMD EPYC, AMD EPYC 9755).", "single points in HSE06, then DD-PBE0, with the search for lower states, in our DFT code, 3 runs (102 atoms): 45 to 49 s each on one H200.", "relaxations at each charge, in r²SCAN at the searches' cutoff, in our DFT code (103 atoms): 151 s on 4 vCPUs (AMD EPYC 9755).", "single points in HSE06, then DD-PBE0, with the search for lower states, in our DFT code, 4 runs (103 atoms): 22 to 52 s each on one H100.", "relaxations of the film with the guest taken out, in r²SCAN at the searches' cutoff, in our DFT code, 3 runs (102 atoms): 410 to 783 s each on 4 vCPUs (AMD EPYC 9755).", "single points in r²SCAN, with the search for lower states, in our DFT code, 2 runs (102 atoms): 260 to 414 s each on 8 vCPUs (AMD EPYC 9755).", "single points in HSE06, then DD-PBE0, with the search for lower states, in our DFT code, 2 runs (103 atoms): 854 to 2,099 s each on 16 vCPUs (Intel Xeon 6975P-C).", "the free atom in r²SCAN, in our DFT code (1 atoms): 39 s on 8 vCPUs (AMD EPYC).", "the free atom in r²SCAN+rVV10, in our DFT code (1 atoms): 51 s on 8 vCPUs (AMD EPYC).", "the free atom in PBEsol, in our DFT code (1 atoms): 7 s on 8 vCPUs (AMD EPYC).", "the free atom in HSE06, in our DFT code (1 atoms): 27 s on 8 vCPUs (AMD EPYC).", "the free atom in DD-PBE0, in our DFT code (1 atoms): 26 s on 8 vCPUs (AMD EPYC).", "the guest's own crystal, relaxed in r²SCAN, in our DFT code (2 atoms): 18 s on 8 vCPUs (AMD EPYC).", "the guest's own crystal, relaxed in r²SCAN+rVV10, in our DFT code (2 atoms): 13 s on 8 vCPUs (AMD EPYC).", "the guest's own crystal, relaxed in PBEsol, in our DFT code (2 atoms): 9 s on 8 vCPUs (AMD EPYC)."]}